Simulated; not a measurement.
{"formula": "Ag2SnF6", "space_group": "P2_1/c", "property": "relaxed structure and formation energy", "method": {"name": "r²SCAN", "program": "dft", "known_error": "On oxides and halides in our tests, it missed measured formation enthalpies by 0.07 eV per atom and volumes by 1% on average. Its competing phases and elements may have used any of our builds. Put on one zero, their energies agreed within 0.13 meV per atom in nine of ten, but about one magnetic run in fifty ended in another state."}, "notes": ["A learned potential took the relaxation's first steps, and DFT finished it. No distortion of lower symmetry was looked for, except any that an order of spins or orbitals brings, so the crystal may be unstable against one.", "The values with spin–orbit coupling rest on a further run, with no atom moved. All the others leave it out.", "The hull is built from a list of measured and predicted phases of these elements, in the same method. Most of those were relaxed by a learned potential and then loosely by DFT, which in a few left the potential's cell as it was.", "In our tests the cohesive energies of 22 transition metals missed by 0.4 eV per atom on average, and a compound carries its elements' errors in proportion.", "A label such as F1 counts that element's sites, in the structure's order.", "The formation energy is relative to fcc Ag, grey Sn and F₂ molecules.", "r²SCAN puts Cu's and Ag's filled d levels too high, so such a compound's gap is typically 1 to 2 eV too narrow, and can close."], "values": {"formation_energy_eV_per_atom": -2.045, "energy_above_hull_meV_per_atom": 23, "cohesive_energy_eV_per_atom": 3.63, "band_gap_eV": 2.04, "gap_is_direct": false, "least_direct_gap_eV": 2.1, "density_g_per_cm3": 5.0, "volume_Å3_per_atom": 16.56, "magnetic_order": "none", "formation_energy_with_spin_orbit_eV_per_atom": -2.039, "band_gap_with_spin_orbit_eV": 1.95, "least_direct_gap_with_spin_orbit_eV": 2.02, "dimensions_of_bonding": 3, "is_polar": false, "nearest_neighbours_Å": {"Sn–F": 1.97, "Ag–F": 2.41}, "neighbours": {"Ag": "7 F at 2.41 to 2.71 Å", "Sn": "6 F (2 at 1.97 and 4 at 1.98 Å) [SnF₆ octahedron]", "F1": "1 Sn at 1.97 Å and 2 Ag at 2.47 Å", "F2": "1 Sn at 1.98 Å and 2 Ag at 2.41 and 2.49 Å", "F3": "1 Sn at 1.98 Å and 3 Ag (1 at 2.56, 1 at 2.63 and 1 at 2.71 Å)"}, "shortest_distances_of_other_pairs_Å": {"Ag–Sn": 3.5, "Ag–Ag": 3.81}, "lowest_mixture_of_other_formulas": [{"formula": "Ag3SnF7", "space_group": "Cm", "share_of_atoms": 0.611, "formation_energy_eV_per_atom": -1.872, "structure_is_from": "Alexandria"}, {"formula": "AgSnF5", "space_group": "C2/m", "share_of_atoms": 0.389, "formation_energy_eV_per_atom": -2.268, "structure_is_from": "our own calculations"}], "energy_above_that_mixture_meV_per_atom": -19}, "structure": {"cell": {"a": 5.935, "b": 5.987, "c": 9.615, "beta": 119.24}, "sites": [["Ag", "4e", 0.3228, 0.0716, 0.7737], ["Sn", "2a", 0, 0, 0], ["F", "4e", 0.0396, 0.0976, 0.2067], ["F", "4e", 0.2439, 0.7498, 0.6053], ["F", "4e", 0.3043, 0.1837, 0.0414]], "relaxed_in": "r²SCAN", "before_relaxation": {"source": "a calculated one from the Alexandria database", "space_group": "P2_1/c", "cell": {"a": 6.019, "b": 6.154, "c": 10.107, "beta": 120.34}, "sites": [["Ag", "4e", 0.3113, 0.0647, 0.7702], ["Sn", "2a", 0, 0, 0], ["F", "4e", 0.0304, 0.1079, 0.1963], ["F", "4e", 0.2528, 0.7406, 0.614], ["F", "4e", 0.3029, 0.1853, 0.0417]]}}, "notes_on_the_results": {"notes": ["Through its 7 F, Ag shares edges with 3 Ag and 3 Sn, and corners with 4 Ag and 1 Sn. Through its 6 F, Sn shares edges with 6 Ag, and corners with 2 Ag.", "The crystal lies 23 meV per atom above another structure of this formula, one from our own calculations in space group C2/m. That structure has a formation energy of −2.068 eV per atom and 15.3 Å³ per atom, and is listed with 9 atoms in its primitive cell. On its own mesh of k-points, that structure's gap is 1.6 eV in r²SCAN.", "No moments survive from a start with parallel spins.", "The band gap is indirect, from the zone-boundary point k = (0.5, 0, 0) to Γ. The least direct gap lies at Γ. Here k is in the reciprocal axes of the conventional cell."]}, "run_times": {"relaxation_and_ground_state": ["The learned potential PET-MAD, first guess at the structure, which DFT may not use (18 atoms): 20 s on 4 vCPUs (AMD EPYC).", "r²SCAN single point, 2 runs (18 atoms): 9 s (24 k-points) and 17 s (36 k-points, spin-polarised) on 4 vCPUs (AMD EPYC).", "r²SCAN relaxation, 2 runs (18 atoms): 10 s (36 k-points, 7 steps) and 12 s (150 k-points, 2 steps) on 16 vCPUs (AMD EPYC).", "r²SCAN single point with band energies (18 atoms, 36 k-points, bands at 92 k-points): 13 s on 16 vCPUs (AMD EPYC).", "r²SCAN single point with band energies (18 atoms, 36 k-points, bands at 21 k-points): 16 s on 4 vCPUs (AMD EPYC).", "r²SCAN+SOC single point with band energies (18 atoms, 24 k-points, bands at 14 k-points): 16 s on 16 vCPUs (AMD EPYC).", "Together these used 18 vCPU-minutes."]}}